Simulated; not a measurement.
{"formula": "Tb3Co11B4", "space_group": "P6/mmm", "property": "surface energy and work function", "of": {"face": "(1 0 -1 1)", "terminations": ["Co, with TbCo3B at 0.72 Å beneath it as cut", "TbCo3B, with Co at 0.47 Å beneath it as cut"]}, "method": {"name": "r²SCAN on a slab", "program": "our DFT code", "known_error": "In our r²SCAN tests on four faces of Fe and Ni, work functions were 0.25 to 1.0 eV too low, and Fe's mean surface energy matched measurement; other magnets' are untested."}, "notes": ["The slab was started in the crystal's magnetic order, and no other was tried at the face.", "The surface stress is rough: in our test on one face of a metal, it went from 0.8 to 1.9 N/m with the mesh and the thickness.", "The moments are sizes, for each element's outermost atoms, however deep those lie. Each is within a sphere whose radius is about 0.4 of its atom's shortest bond, so a change in that bond at the face changes the value by that alone.", "The cut breaks 30.0 Tb–Co (2.88 to 3.17 Å), 22.5 Co–Co (2.42 to 2.91 Å), 11.2 Tb–B (2.91 Å), 7.5 Co–B (2.04 to 2.07 Å) and 1.9 Tb–Tb (3.01 Å) bonds per nm², for the two new faces together.", "The slab's two sides differ, so its energy and stress are their means, and any pair of numbers is in the order of the terminations.", "The slab is bare and stoichiometric. A learned potential (PET-OMat) chose its cut and starting positions, from which r²SCAN relaxed it, with its middle held. A reconstruction may have been missed, and no other thickness was tried.", "The remaining notes are on the crystal's structure and ground state.", "Tb is calculated as trivalent, with its 4f electrons held in the core, so their moment and levels are left out. Its PAW file is pslibrary's, regenerated with an added f projector that was set by agreement with VASP.", "r²SCAN puts the magnetic metals Cr, Fe and Co too low in energy beside many of their compounds, so one that has been made can seem unstable, most of all where that element is among its competing phases.", "r²SCAN can give a metal moments that are too large, or that the real one lacks, and can choose the wrong order."], "caution": "Some of these results are doubtful; see the notes after them.", "structure": {"cell": {"a": 5.034, "c": 9.665}, "sites": [["Tb", "1a", 0, 0, 0], ["Tb", "2e", 0, 0, 0.3444], ["Co", "2c", "1/3", "2/3", 0], ["Co", "3g", 0.5, 0, 0.5], ["Co", "6i", 0.5, 0, 0.1999], ["B", "4h", "1/3", "2/3", 0.3519]], "relaxed_in": "r²SCAN", "starting_structure": "a calculated one from the Materials Project", "slab": {"atoms": 54, "thickness_A": 11.9, "surface_cell": {"a": 5.03, "b": 10.9, "gamma": 76.6}}}, "values": {"mean_surface_energy_J_per_m2": 2.32, "work_function_eV": [3.99, 3.63], "mean_tensile_surface_stress_averaged_over_directions_N_per_m": 1.1, "outer_atoms_move_out_from_slab_middle_A": [{"Co": -0.05}, {"Co": {"least": -0.16, "greatest": -0.06}, "B": -0.15, "Tb": -0.01}], "moment_within_spheres_of_topmost_atoms_μB": [{"Co": 1.2}, {"Co": 1.93}], "their_moment_within_spheres_in_the_crystal_μB": [{"Co": 0.09}, {"Co": 1.95}]}, "ground_state": {"method": "r²SCAN", "program": "our DFT code", "energy_above_hull_meV_per_atom": 41, "magnetic_order_without_4f_moments": "ferromagnetic", "kind_of_order_is_decided_in_this_method": false}, "notes_on_the_results": {"notes": ["Those differ slightly, which adds to the error of any difference between the runs, and can by itself fail a check.", "Another cut of this face gives 2.33 J/m², as the mean of its two sides.", "The remaining notes are on the crystal's structure and ground state.", "The magnetic order is undecided, since the lowest states are too close to rank with confidence."]}, "run_times": {"this_property": ["The learned potential PET-OMat, first guess at the structure, which DFT may not use (18 atoms): 11 s on 4 vCPUs (AMD EPYC).", "The learned potential PET-OMat, screening and relaxations of candidate slabs, 4 runs: from 45 s (at most 96 atoms, 1 face) to 4.3 min (at most 96 atoms, 9 faces) on 16 vCPUs, summing to 7.7 min.", "Our DFT code, r²SCAN relaxation in a fixed cell (36 atoms, 64 k-points, spin-polarised, cell with vacuum, 5 steps): 9.3 min on 16 vCPUs (Intel Xeon).", "Our DFT code, r²SCAN single point, 2 runs (spin-polarised): 66 s (18 atoms, 847 k-points) and 5.3 min (36 atoms, 121 k-points, cell with vacuum) on 16 vCPUs (Intel Xeon).", "Our DFT code, r²SCAN relaxation in a fixed cell, 3 runs (54 atoms, 32 k-points, spin-polarised, cell with vacuum): from 8.8 min (5 steps) to 24 min (6 steps) on 16 vCPUs (Intel Xeon), summing to 50 min.", "Our DFT code, r²SCAN single point, 5 runs (spin-polarised): from 4.0 min (18 atoms, 990 k-points) to 18 min (54 atoms, 55 k-points, cell with vacuum) on 16 vCPUs (Intel Xeon), summing to 58 min.", "Together these used 35 vCPU-hours.", "These runs were for 4 cuts of its faces together."]}}